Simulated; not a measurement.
{"formula": "Cs3HoY2S6", "space_group": "C2/m", "property": "refractive index and optical absorption", "method": {"name": "r²SCAN+rVV10 by independent particles, moved to HSE06's gap, without excitons, local fields, phonons or spin–orbit coupling", "program": "our DFT code", "known_error": "We have no test with 4f electrons held in the core, and in our tests on 54 other crystals with direct gaps over 1.2 eV, it missed the refractive index measured below the gap by 3% on average."}, "notes": ["The 4f electrons of Ho are held in the core, so every transition from or to them is missing, and the real crystal can absorb light below these onsets.", "The onsets share the error of HSE06's gap. In our tests on six semiconductors with 4f electrons in the core, HSE06's gap was narrower than the measured one, mostly an edge of absorption, by 0.35 eV on average and by up to 0.6.", "Coordinates of k are in the reciprocal axes of the conventional cell.", "The remaining notes are on the crystal's structure and ground state.", "Ho is calculated as trivalent, with its 4f electrons held in the core, so their moment and levels are left out. Its PAW file is pslibrary's, regenerated with an added f projector that was set by agreement with VASP.", "The gap in r²SCAN+rVV10 is usually too narrow, but the 4f levels that are left out, above all Pr's and Tb's, can really lie inside a wide gap, and make the real one narrower still."], "structure": {"cell": {"a": 7.019, "b": 12.156, "c": 8.353, "beta": 106.27}, "sites": [["Cs", "2a", 0, 0, 0], ["Cs", "4g", 0, 0.3331, 0], ["Ho", "2d", 0, 0.5, 0.5], ["Y", "4h", 0, 0.1666, 0.5], ["S", "4i", 0.2293, 0, 0.683], ["S", "8j", 0.2266, 0.3342, 0.6827]], "relaxed_in": "r²SCAN+rVV10", "starting_structure": "a calculated one from the Alexandria database"}, "values": {"refractive_index_at_long_wavelengths": 2.17, "electronic_permittivity": 4.7, "refractive_index_at_589_nm": 2.26, "refractive_index_at_589_nm_by_polarisation": {"perpendicular to the ab plane": 2.22, "along a": 2.28, "along b": 2.28}, "birefringence_at_long_wavelengths": 0.049, "birefringence_at_589_nm": 0.062, "abbe_number": 16, "onset_of_direct_absorption_at_1_per_μm_eV": 3.64, "onset_above_band_gap_eV": 0.6, "onset_of_direct_absorption_at_10_per_μm_eV": 3.8, "direct_absorption_at_589_nm_per_μm": 0, "efficiency_of_an_ideal_solar_cell_0.5_μm_thick_by_direct_absorption_percent": 0.6}, "ground_state": {"method": "r²SCAN+rVV10", "program": "our DFT code", "energy_above_hull_meV_per_atom": 3, "magnetic_order_without_4f_moments": "none"}, "notes_on_the_results": {"notes": ["Every transition is moved up by 0.63 eV, which makes the least direct gap 3.38 eV, as in HSE06. The band gap in HSE06 is 3.04 eV, and without phonons nothing is absorbed between the two.", "The transition across r²SCAN+rVV10's least direct gap, at a point near k = (0.5, 0.39, −0.5), is forbidden or nearly so: its Kane energy 2|p|²/m is under 0.01 eV. The first transition at that point whose mean Kane energy is 1 eV or more lies 0.29 eV higher.", "The polarisations' onsets lie close together: their spread, from where one reaches 1 per μm to where all do, is 0.04 eV.", "Up to 10 eV, the mean ε₂, smoothed by 0.1 eV, has peaks of 5.1 at 4.7 eV and 8.5 at 7.7 eV.", "Sunlight (AM1.5G) offers 1.6 mA/cm² above the band gap of 3.04 eV, of which a film 500 nm thick on a mirror, with no reflection at its front, absorbs 0.3 by direct transitions. With only the radiative loss of a perfect absorber with that gap, a film's efficiency would be 0.6%. With so indirect a gap a real film also absorbs with a phonon's help, as silicon does, and could be far more efficient."]}, "run_times": {"this_property": ["Our DFT code, HSE06 single point with band energies (12 atoms, 30 k-points, bands at 5 k-points): 4.4 min on 16 vCPUs (Intel Xeon).", "Our DFT code, r²SCAN+rVV10 single point with independent-particle optics (12 atoms, 48 k-points, 124 bands, k·p interpolation between the k-points): 2.1 min on 4 vCPUs (Intel Xeon).", "Our DFT code, r²SCAN+rVV10 single point with independent-particle optics (12 atoms, 48 k-points, 1 k-point for the optics, 42 empty bands): 60 s on 4 vCPUs (Intel Xeon).", "Together these used 82 vCPU-minutes."]}}